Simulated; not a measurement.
{"formula": "K2SbO2(PO4)", "space_group": "Pnma", "property": "Mössbauer parameters", "of": {"nucleus": "121Sb"}, "method": {"name": "r²SCAN", "program": "dft", "known_error": "In our tests its isomer shifts missed 16 measured ones by 0.5 mm/s on average, and its quadrupole couplings missed 83 measured ones of various elements, three of them Sb's, by 10% in the median."}, "notes": ["The parameters are for atoms at rest. Velocities are for the γ ray of 37.13 keV. The coupling is eQVzz, for the ground level's tabulated quadrupole moment Q of −543 mb (Stone, IAEA, INDC(NDS)-0833, 2021).", "The isomer shift is against InSb, from the density at the nucleus by a straight line that is fitted to the measured shifts of 16 sites. In our tests that line put InSb itself at +0.47 mm/s, and not at zero. How well it ranks similar crystals hasn't been tested.", "Spin–orbit coupling is left out, which can move the gradients at and beside Sb. In our tests it moved some heavy elements' by next to nothing, and Bi's in Bi₂Se₃ by over half.", "Where the asymmetry is near 1, the signs and Vzz's axis say little.", "The remaining notes are on the crystal's structure and ground state.", "The gap in r²SCAN is typically 20 to 30% too narrow, by our tests."], "values": {"sites": {"Sb": {"isomer_shift_mm_per_s": 7.87, "quadrupole_coupling_mm_per_s": 5.51, "Vzz_1e21_V_per_m2": -12.6, "asymmetry": 0.83, "Vzz_axis": "at 34° to its shortest bond (to O)"}}}, "structure": {"cell": {"a": 9.422, "b": 5.909, "c": 11.027}, "sites": [["K", "4c", 0.1165, 0.25, 0.3405], ["K", "4c", 0.1724, 0.25, 0.6936], ["Sb", "4a", 0, 0, 0], ["P", "4c", 0.3046, 0.25, 0.0104], ["O", "4c", 0.0009, 0.25, 0.1177], ["O", "4c", 0.3286, 0.25, 0.1454], ["O", "4c", 0.4339, 0.25, 0.9305], ["O", "4c", 0.4659, 0.25, 0.6176], ["O", "8d", 0.2114, 0.0351, 0.9727]], "relaxed_in": "r²SCAN", "starting_structure": "a measured one from the Crystallography Open Database"}, "ground_state": {"method": "r²SCAN", "program": "dft", "energy_above_hull_meV_per_atom": 0, "magnetic_order": "none"}, "notes_on_the_results": {"notes": ["By Löwdin's projections, Sb's valence shell holds 0.99 s and 1.76 p electrons, of which the p orbital along the axis of Vzz holds 0.59 electrons, and the two across it 0.58 each on average. These counts move charge from anions to cations, so they compare only between sites with like neighbours, and to about 0.03 electron. In our tests an imbalance of under 0.2 electron followed the gradient poorly. In a few test crystals an s electron was worth about −19 mm/s of shift, and a p electron +1."]}, "run_times": {"this_property": ["r²SCAN single point with electric field gradients (40 atoms, 72 k-points): 16 s on 16 vCPUs (AMD EPYC).", "r²SCAN single point (40 atoms, 72 k-points): 27 s on 16 vCPUs (AMD EPYC).", "Together these used 11 vCPU-minutes."]}}